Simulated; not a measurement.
{"formula": "Sr2MgSi2O7", "space_group": "P2_1/c", "property": "band gap", "method": {"name": "HSE06, without phonons or spin–orbit coupling, but for the values that name the coupling", "program": "dft"}, "caution": "The crystal's structure or ground state is in some doubt; see the notes after the results.", "structure": {"cell": {"a": 9.486, "b": 7.934, "c": 10.288, "beta": 122.86}, "sites": [["Sr", "4e", 0.0675, 0.0368, 0.2646], ["Sr", "4e", 0.4282, 0.732, 0.9547], ["Mg", "4e", 0.2768, 0.1148, 0.6606], ["Si", "4e", 0.1185, 0.7231, 0.0364], ["Si", "4e", 0.3499, 0.0353, 0.138], ["O", "4e", 0.062, 0.1935, 0.6243], ["O", "4e", 0.1234, 0.7251, 0.1954], ["O", "4e", 0.1845, 0.5878, 0.516], ["O", "4e", 0.2433, 0.5848, 0.0341], ["O", "4e", 0.3177, 0.2143, 0.0506], ["O", "4e", 0.3591, 0.0484, 0.2997], ["O", "4e", 0.486, 0.0501, 0.8467]], "relaxed_in": "r²SCAN", "starting_structure": "a calculated one from the Alexandria database"}, "values": {"band_gap_eV": 6.32, "gap_type": "direct", "valence_top_at": "Γ", "conduction_bottom_at": "Γ", "least_direct_gap_eV": 6.32, "band_gap_with_spin_orbit_eV": 6.32}, "measured": ["Measured on Sr2MgSi2O7 (P-421m): optical gap 7.29 eV (powder, 10 K, host exciton peak in synchrotron VUV excitation spectrum)."], "ground_state": {"method": "r²SCAN", "program": "dft", "energy_above_hull_meV_per_atom": 23, "band_gap_eV": 5.26, "magnetic_order": "none"}, "notes_on_the_results": {"notes": ["Spin–orbit coupling doesn't change the gap in r²SCAN on this structure, and so is taken not to change HSE06's.", "The remaining notes are on the crystal's structure and ground state.", "The crystal lies 23 meV per atom above another structure of this formula, a measured one (COD 4317123) in space group P-42_1m."], "on_the_method": {"known_error": "In our tests on 19 crystals other than halides to which it gave over 6 eV, HSE06 missed the measured gap, mostly an edge of absorption, by 0.65 eV on average, and was usually too narrow."}}, "run_times": {"this_property": ["HSE06 single point with band energies (48 atoms, 8 k-points, bands at 4 k-points): 27 s on 32 vCPUs (AMD EPYC).", "r²SCAN+SOC single point with band energies (48 atoms, 16 k-points, with a search for the band edges over many further k-points): 56 s on 16 vCPUs (Intel Xeon).", "Together these used 29 vCPU-minutes.", "Of these, the runs added for a study of the band edges with spin–orbit coupling (methods run: r²SCAN+SOC) used 15 vCPU-minutes.", "A calculation may also rest on runs that weren't added for it."]}}